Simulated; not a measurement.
{"formula": "SrGa3(BO3)4", "space_group": "R32", "property": "orbital make-up of the electronic states", "method": {"name": "r²SCAN, with Löwdin's projections of the states", "program": "our DFT code", "known_error": "In our tests on 61 crystals, our DFT code and VASP agreed within 0.05 eV on a centre and 1 point on a share nine times in ten, but another choice of orbitals often changes a share by 10 to 60% of itself, and typically moves a centre by 0.1 eV, or by 0.3 for an early metal's d and 0.7 for a metal's p."}, "notes": ["Our DFT code projects the states on free atoms' orbitals, made orthogonal by Löwdin's method, and our own script averages over energy, so counts and shares are approximate.", "A shell's centre is the mean energy of the middle 80% of its filled states, over all its element's atoms, and its marks are the means around their 10% and 90% points. Its count includes its share of the bonds, so a formally empty shell has one too.", "What a shell has below the lowest energy that is counted, as in the 2s bands of N, O and F, is left out, so its count can be short.", "Energies are from the Fermi level, and states are counted down to −12 eV, or −17 for Ga 4s. A shell may have gaps between its marks, so its centre is a mean and needn't be a level. Weight in a distant band can pull a mark far out, and the centre too.", "Densities of states are of both spins, and are converged to about 5%, except beside narrow peaks and in dips. Those at the Fermi level are averaged over about 0.1 eV, so beside a steep edge they take in its tail.", "The rest of the states lies in shells that aren't named, such as most elements' outer s, or in no orbital, as between the atoms. Most metals' empty p shells aren't projected on, so their neighbours' counts and shares take in part of that weight.", "The empty d shell of Sr is projected on for the shares, and not for the counts.", "The d shell of Sr is wide enough to take in part of the neighbours' states, so its weight at the Fermi level can be too high.", "The remaining notes are on the crystal's structure and ground state.", "Without a U, r²SCAN can turn an insulating oxide or halide with moments into a metal.", "r²SCAN can give a metal moments that are too large, or that the real one lacks, and can choose the wrong order."], "caution": "The crystal's structure or ground state is in some doubt; see the notes after the results.", "values": {"filled_shells": {"Ga 4s": {"electrons_per_atom": 0.5, "centre_eV": -6.81, "lower_mark_eV": -8.1, "upper_mark_eV": -3.1}, "Ga 4p": {"electrons_per_atom": 0.8, "centre_eV": -4.59, "lower_mark_eV": -6.9, "upper_mark_eV": -1.9}, "B 2p": {"electrons_per_atom": 1.0, "centre_eV": -4.43, "lower_mark_eV": -6.4, "upper_mark_eV": -2.3}, "O 2p": {"electrons_per_atom": 4.9, "centre_eV": -2.84, "lower_mark_eV": -6.5, "upper_mark_eV": -0.7}}, "states_at_the_fermi_level_per_eV_per_atom": 0.16, "mean_states_per_eV_per_atom_in_ranges_from_the_fermi_level": {"−1.5 to 0 eV": 0.69, "−0.3 to 0 eV": 0.24, "0 to 0.3 eV": 0.16, "0 to 1.5 eV": 0.033}, "shares_at_the_fermi_level_percent": {"O 2p": 96, "Sr 4d": 1, "B 2p": 1, "the rest": 2}, "states_at_the_fermi_level_per_eV_per_atom_of_its_element": {"Sr 4d": 0.028, "Ga 4s": 0.002, "Ga 4p": 0.003, "B 2p": 0.005, "O 2p": 0.26}}, "structure": {"cell": {"a": 9.497, "c": 7.665}, "sites": [["Sr", "3a", 0, 0, 0], ["Ga", "9d", 0.5547, 0, 0], ["B", "3b", 0, 0, 0.5], ["B", "9e", 0.442, 0, 0.5], ["O", "9e", 0.5889, 0, 0.5], ["O", "9e", 0.855, 0, 0.5], ["O", "18f", 0.0302, 0.2204, 0.1944]], "relaxed_in": "r²SCAN", "starting_structure": "a calculated one from the Alexandria database"}, "ground_state": {"method": "r²SCAN", "program": "our DFT code", "energy_above_hull_meV_per_atom": 84, "magnetic_order": "ferromagnetic", "kind_of_order_is_decided_in_this_method": false}, "notes_on_the_results": {"notes": ["Within 1.5 eV of the Fermi level the density of states, per eV and atom and averaged over about 0.1 eV, is highest (1.06) at −0.95 eV. It stays above half of that from −2.23 to −0.48 eV, which reaches beyond those 1.5 eV. Within 1.5 eV of the Fermi level it is lowest (0.000) at the upper end of that range.", "The remaining notes are on the crystal's structure and ground state.", "The magnetic order is undecided, since a rougher run with opposed spins, which are slight within the atomic spheres, ended near or below parallel spins and wasn't followed up.", "The ground state's Fermi level lies about 0.2 eV below a gap of about 5.2 eV, with 1 hole between them for every 20 atoms. A functional without exact exchange, or a high symmetry, can spread out a carrier that the real crystal traps."]}, "run_times": {"this_property": ["Our DFT code, r²SCAN single point with density of states, 2 runs (20 atoms, 7×7×7 k-mesh, 12×12×12 k-mesh for the density of states, spin-polarised): 96 to 99 s each on 16 vCPUs (AMD EPYC).", "Of these, the runs added for the analysis of the shells (methods run: r²SCAN) used 26 vCPU-minutes.", "Of these, the runs added for the analysis of the Fermi level (methods run: r²SCAN) used 26 vCPU-minutes.", "A calculation may also rest on runs that weren't added for it."]}}